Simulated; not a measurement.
{"formula": "ZrO2", "space_group": "Pca2_1", "property": "point defect", "of": {"defect": "Er on Zr's site"}, "method": {"name": "r²SCAN supercell at one k-point, searched from several starting structures in PBEsol, corrected for its size, and set against HSE06's band edges, with the energies of the states that are stable or nearly so from a larger supercell of 192 atoms, with the 4f electrons of Er held in the core, as many as Er³⁺ has", "program": "VASP 6.6.1, with our DFT code for the band edges and the permittivity, and pydefect 0.10.1 for the correction", "known_error": "This sort of defect wasn't checked systematically, but donors' levels deeper than 0.1 eV were 0.4 eV from measured ones on average, and anion vacancies' 0.6 eV; any level at which the 4f shell of Er gains or loses an electron is missing, and so is any charge that needs one, and localised holes were up to 0.8 eV too deep; formation energies were 0.5 eV off for Schottky and Frenkel pairs, nearly all in halides, and a like calculation of neutral oxygen vacancies was 0.8 eV off; those tests had no larger supercell."}, "notes": ["Charges from +1 to −1 were calculated, in a supercell of 96 atoms whose images lie 10.6 Å apart. There, at one mean-value k-point, away from Γ, VASP relaxed 27 defect structures with PBEsol, and then, with r²SCAN, the best at each charge that the defect held. A relaxation stops, often at its first step in the second functional, once it is predicted to gain under 4 meV more in the first or 8 meV in the second, and that gain is counted. One that runs out of steps may have up to 50 meV left. The size correction (after Kumagai and Oba) uses a static permittivity of 22 to 28 by axis.", "The 4f electrons of Er are held in the core, so any band edge, level or trapping that they would bring is left out.", "The remaining notes are on the crystal's structure and ground state.", "The gap in r²SCAN is typically 20 to 30% too narrow, by our tests."], "caution": "Some of these results are doubtful; see the notes after them.", "values": {"host_band_gap_eV": 5.5, "stable_charges": [1, 0, -1], "transition_levels": [{"charges": "+1/0", "above_valence_band_eV": 0.73, "below_conduction_band_eV": 4.76}, {"charges": "0/-1", "above_valence_band_eV": 0.74, "below_conduction_band_eV": 4.76, "kind": "hole localised at the defect"}], "formation_energy_with_fermi_level_at_valence_band_top_eV": {"+1": 1.1, "0": 1.83, "-1": 2.57}, "formation_energy_with_fermi_level_in_mid_gap_eV": -0.18, "growth_for_these_energies": {"favours_the_defect": "most", "chemical_potentials_from_elements_at_0_K_eV": {"Er": -8.48, "Zr": -8.98}, "in_equilibrium_with": ["O₂ gas at 1000 K and 1 bar", "solid Er₄Zr₃O₁₂ from the Materials Project"]}, "unpaired_electrons_outside_4f_shells": {"+1": 0, "0": 1, "-1": 0}, "capture_of_a_carrier": {"charge_before": 0, "captures": "electron", "zero_phonon_line_eV": 4.76, "relaxation_energy_eV": 1.04, "mean_phonon_energy_meV": 53, "huang_rhys_factor": 19.6, "classical_barrier_to_nonradiative_capture_eV": 3.33, "emission_peak_if_radiative_eV": 3.72, "emission_width_at_300_K_eV": 0.63}}, "structure": {"cell": {"a": 5.287, "b": 5.073, "c": 5.098}, "sites": [["Zr", "4a", 0.0306, 0.2336, 0], ["O", "4a", 0.1342, 0.4323, 0.3582], ["O", "4a", 0.2294, 0.9637, 0.7512]], "relaxed_in": "r²SCAN", "starting_structure": "a calculated one from the Materials Project"}, "ground_state": {"method": "r²SCAN", "program": "our DFT code", "energy_above_hull_meV_per_atom": 17, "magnetic_order": "none"}, "notes_on_the_results": {"notes": ["Aligned by the mean electrostatic potential, HSE06's valence-band top lies 0.73 eV below r²SCAN's, and its conduction-band bottom 0.38 eV above r²SCAN's, whose gap is 4.39 eV with the supercell's settings. Unless it is said below, a deep level stays put while those edges move, so its depth changes by that edge's shift.", "With r²SCAN, VASP also relaxed the states that are stable or nearly so in a larger supercell, of 192 atoms whose images lie 14.4 Å apart, and corrected them likewise. That changed their energies by −0.02 eV at +1, +0.01 eV at 0 with the hole trapped and −0.01 eV at −1. The results include those changes, while the structures, the relaxation that follows a capture and any other state's energy are the first cell's. Counting from the valence-band top, the first cell alone gave (+1/0) at 0.70 eV; (0/−1) at 0.76 eV.", "At the level (0/−1) the hole is localised on a single O (one with 1 Er and 2 Zr neighbours). Its energy is taken from the orbital that it empties, in the distorted cell with that orbital filled, since r²SCAN would spread it out, and moves with the valence-band top from r²SCAN to HSE06.", "At a charge of −1, it has 7 O at 2.15 to 2.34 Å, where Zr had 7 O at 2.04 to 2.27 Å. At a charge of +1, it has 7 O at 2.10 to 2.33 Å, where Zr had 7 O at 2.04 to 2.27 Å, and lies 0.3 Å off the site, and one O atom has moved 0.9 Å off its site, and two O have formed a bond of 1.51 Å. At a charge of 0 the defect has the localised hole. 67% of its orbital is on one O, with 12% on another O nearby. The first O's 2 bonds to Zr, of 2.08 Å, lengthen by 0.13 Å, and its bond to Er, of 2.15 Å, lengthens by 0.06 Å.", "At a charge of 0 the defect can capture an electron from the conduction-band bottom, which frees 4.76 eV. The atoms then move, by 2.3 amu^½ Å in mass-weighted distance, and give 1.04 eV to phonons, so the emission peaks at 3.72 eV. Of that relaxation, 0.30 eV is the correction for the cell's size, mostly for the ions' polarisation beyond it. The motion and its forces are only those within the cell. By the forces that set off that motion, the phonons' mean energy is 53 meV, and so the Huang–Rhys factor is 20. That makes the band 0.55 eV wide at half its height in the cold, and 0.63 eV at 300 K. The two states' parabolas cross 3.3 eV up, which is the classical barrier to capture without light. Any error in HSE06's gap passes into these energies. Stiff modes rule the phonons' mean energy, so the Huang–Rhys factor is a lower bound. This isn't the light of a transition within Er's own d or f shells, which wasn't calculated. The electron is taken from its band's edge, though by this method it first traps itself in this crystal, by perhaps 0.28 eV, which would lower the zero-phonon line by as much. In our tests in GaN, this method's emission peaks were 0.15 to 0.9 eV too low.", "By this method a hole also traps itself in the perfect crystal, by 0.52 eV, so no more than the rest of its depth binds it to the defect.", "O₂ is taken as no richer than at 1000 K and 1 bar, and all else is at 0 K. With the Fermi level less than 2.93 eV below the conduction-band bottom its energy is below zero, so it would form until it had pushed the Fermi level back.", "The charge 0 is stable by only 0.01 eV, which is within this method's error, so it may not be stable at all. This Er has no valence electron left to give once the defect's charge is −1, so at +1 the further holes are on the host's atoms. Only the nearest neighbours are listed, so longer bonds may be left out. HSE06 often makes so wide a gap too narrow, by a few tenths of an eV or, in the widest, by over 2 eV, so levels may lie further from one edge or both than is given, and one just inside the true gap may be missed. The edges' error also passes into the formation energies of charged states, and of those with a shallow or localised carrier.", "This defect has settled charges or levels only in r²SCAN, so no other functional confirms them. The defect wasn't calculated in DD-RSH-CAM.", "Across a series of dopants on Zr's site in this crystal, r²SCAN, HSE06 and DD-RSH-CAM agree on the trend of the levels that all three give as values. Among 12 dopants, 24 pairs of those levels have the same charges and lie at least 5% of the gap apart in some functional, and all three put 24 of these pairs in the same order. That leaves out any level that one of them doesn't settle, on which they may agree less. On whether a dopant can turn positive, negative, both or neither anywhere in the gap, they agree for 9 of the 10 whose stable charges all three give.", "The remaining notes are on the crystal's structure and ground state.", "The crystal lies 17 meV per atom above another structure of this formula, a measured one (COD 2300296) in space group P2_1/c."]}, "run_times": {"this_property": ["Our DFT code, r²SCAN single point (12 atoms, 72 k-points): 4 s on 4 vCPUs (AMD EPYC).", "Our DFT code, HSE06 single point with band energies (12 atoms, 36 k-points, bands at 8 k-points): 55 s on 16 vCPUs (Intel Xeon).", "Our DFT code, r²SCAN single point with band energies (12 atoms, 128 k-points, bands at 4 k-points): 6 s on 4 vCPUs (AMD EPYC).", "Our DFT code, r²SCAN DFPT Γ-point phonons, permittivity and Born charges with their ground state (12 atoms, 72 k-points, further k-points of its own for the field's response): 13 s on 16 vCPUs (AMD EPYC).", "pydefect, finite-size charge corrections, 38 runs: 2 to 4 s each on 4 vCPUs (AMD EPYC), summing to 94 s.", "Its runs, timed or not, include those on the perfect crystal, and any on an element, but not those behind its hull of competing phases."]}}